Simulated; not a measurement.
{"formula": "Ga3AlAs4", "space_group": "P-43m", "property": "a dopant's or impurity's charge states, levels and formation energy", "of": {"defect": "Ti on Al's site"}, "series": ["Guests on Al's site in Ga3AlAs4 (P-43m)", "Ti on Al's site in different crystals"], "results": {"r²SCAN": {"method": {"name": "r²SCAN supercell at one k-point, searched from several starting structures in PBEsol, corrected for its size, and set against HSE06's band edges, with the energies of the states that are stable or nearly so from a larger supercell of 96 atoms at four k-points", "program": "VASP 6.6.1 for the supercells and the alignment of the band edges, and our DFT code for the host's permittivities, gap in HSE06 and competing phases, with our own scripts for the search, the relaxations and the size correction", "known_error": "As it's run here, against 45 measured levels of 3d metals on a site (19 in Si or Ge), this method was 0.21 eV off on average, or 17% of the gap (101% at worst), and mostly too high, where guessing mid-gap is 24% off. Any that it didn't find in the gap (8) count as at its edge. That missed our pass mark, since it often mistook the change from one guest to another. As it's run here, 30 levels of 3d metals were 0.19 eV from measured ones on average, or 22% of their mean depth, and mostly too high. Any that it didn't find in the gap (1) count as at its edge. The tests of the method as it's run here weren't blind: the calculation, and our rules for which values count, were refined after results on those cases had been seen, though nothing was fitted to them. With earlier builds and no larger supercell, a blind test passed our mark on 28 levels of Ti to Cu, nearly all in tetrahedral semiconductors, whose depths were 0.18 eV from measured ones on average (21% of the mean depth), though both in gaps of over 3.5 eV were 0.8 eV too high. Formation energies were checked only for 8 interstitial 3d metals in Si, and were 0.43 eV (16%) from measured ones on average, and mostly too low.", "formation_energies": "They are VASP's, all lowered by 0.04 eV, which is our DFT code's difference from it on single points at a charge of 0, each with its own elements. That is because VASP's PAW files here are lighter."}, "values": {"host_band_gap_in_HSE06_eV": 1.67, "stable_charges": [1, 0, -1], "transition_levels": [{"charges": "+1/0", "above_valence_band_eV": 0.69, "below_conduction_band_eV": 0.98}, {"charges": "0/-1", "above_valence_band_eV": 1.31, "below_conduction_band_eV": 0.36}], "formation_energy_with_fermi_level_at_valence_band_top_eV": {"+1": 1.01, "0": 1.71, "-1": 3.01, "-2": 5.56}, "formation_energy_with_fermi_level_in_mid_gap_eV": 1.71, "growth_for_these_energies": {"favours_the_defect": "most", "chemical_potentials_from_elements_at_0_K_eV": {"Ti": -2.13, "Al": -1.25}, "in_equilibrium_with": ["solid AlAs from the Materials Project", "solid TiAs from the Materials Project"]}, "unpaired_electrons": {"+1": 0, "0": 1, "-1": 2}, "capture_of_a_carrier": {"check_of_the_relaxation_energy": {"method": "r²SCAN in VASP, on its own structures, corrected for each cell's size", "in_the_first_supercell_at_one_k_point_eV": 0.1, "in_96_atoms_with_four_k_points_eV": 0.11}, "charge_before": 1, "captures": "electron", "zero_phonon_line_eV": 0.98, "relaxation_energy_eV": 0.1, "mean_phonon_energy_meV": null, "huang_rhys_factor": null, "classical_barrier_to_nonradiative_capture_eV": null, "emission_peak_if_radiative_eV": 0.88, "emission_width_at_300_K_eV": 0.17}}, "bader_charges": {"method": "Bader's partition of r²SCAN's density in our DFT code, on VASP's structures and spins, in units of e. They are usually much smaller than formal charges.", "by_the_cell's_charge": {"+1": {"guest": 1.56, "atom_that_it_replaces": 2.1, "nearest_neighbours": [{"element": "As", "count": 4, "mean_charge": -0.92, "in_the_perfect_crystal": -1.1}]}, "0": {"guest": 1.47, "atom_that_it_replaces": 2.1, "nearest_neighbours": [{"element": "As", "count": 4, "mean_charge": -0.95, "in_the_perfect_crystal": -1.1}]}, "−1": {"guest": 1.28, "atom_that_it_replaces": 2.1, "nearest_neighbours": [{"element": "As", "count": 4, "mean_charge": -0.95, "in_the_perfect_crystal": -1.1}]}}}, "second_code": {"method": "Our DFT code repeated the stable states in r²SCAN as single points on VASP's structures and spins, with its own PAW files and its own energies of the elements. It then searched each for a lower electronic state, with the spin free and the atoms held. The structures, the band edges, any change in a larger supercell and any hydrogen-like estimate are taken from the first calculation, so those aren't checked.", "levels_above_valence_band": {"(+1/0)": {"VASP_eV": 0.69, "dft_eV": 0.67, "difference_as_percent_of_the_gap": -1.7}, "(0/−1)": {"VASP_eV": 1.31, "dft_eV": 1.31, "difference_as_percent_of_the_gap": 0.1}}, "formation_energy_from_the_elements_in_mid_gap": {"VASP_eV": 0.86, "dft_eV": 0.82, "difference_as_percent": -4.4}, "search_by_charge": {"+1": "It found no state more than 0.05 eV lower.", "0": "It found no state more than 0.05 eV lower.", "−1": "It found no state more than 0.05 eV lower."}}, "g0w0": {"method": "Our DFT code ran G₀W₀ from r²SCAN, without spin–orbit coupling, on the host's own cell, with a k-mesh of 3×3×3, and on the defect's closed shells, with the supercell's 48 sites and one k-point. A closed shell's quasiparticle gives the level with the atoms held, and our own code corrects that for the cell's size, taking its charge as a point. VASP's energy of the relaxation that follows is added where an electron leaves, and subtracted where one arrives. A level that takes several electrons at once is the mean of its steps. These levels weren't converged in the cell's size or checked against measurements, and a d or f level can depend strongly on the functional from which G₀W₀ starts.", "host's_gap_eV": 1.77, "levels": {"(+1/0)": {"r²SCAN's_level_as_percent_of_HSE06's_gap": 42, "G₀W₀'s_level_above_its_valence_band_eV": 0.93, "as_percent_of_its_gap": 52, "steps": [{"from_charge": 1, "to_charge": 0, "G₀W₀'s_level_with_the_atoms_held_eV": 0.97, "r²SCAN's_relaxation_energy_eV": 0.1, "change_in_a_larger_supercell_eV": 0.06}]}}}}, "HSE06": {"method": {"name": "HSE06 supercell at one k-point, with the atoms relaxed from where r²SCAN left them after a search in PBEsol, and corrected for its size, with r²SCAN's changes of energy in a larger supercell of 96 atoms at four k-points", "program": "Our DFT code, after the semilocal runs in VASP 6.6.1, with our own scripts for the search, the relaxations and the size correction", "known_error": "As it's run here, against 45 measured levels of 3d metals on a site (19 in Si or Ge), this method was 0.18 eV off on average, or 16% of the gap (101% at worst), where guessing mid-gap is 24% off. Any that it didn't find in the gap (7) count as at its edge. That missed our pass mark, since it often mistook the change from one guest to another. As it's run here, 30 levels of 3d metals were 0.18 eV from measured ones on average, or 21% of their mean depth. Any that it didn't find in the gap (5) count as at its edge. The tests of the method as it's run here weren't blind: the calculation, and our rules for which values count, were refined after results on those cases had been seen, though nothing was fitted to them."}, "values": {"host_band_gap_eV": 1.67, "stable_charges": [1, 0, -1], "transition_levels": [{"charges": "+1/0", "above_valence_band_eV": 0.41, "below_conduction_band_eV": 1.27}, {"charges": "0/-1", "above_valence_band_eV": 1.29, "below_conduction_band_eV": 0.38}], "capture_of_a_carrier": {"check_of_the_relaxation_energy": {"method": "r²SCAN in VASP, on its own structures, corrected for each cell's size", "in_the_first_supercell_at_one_k_point_eV": 0.1, "in_96_atoms_with_four_k_points_eV": 0.11}, "charge_before": 1, "captures": "electron", "zero_phonon_line_eV": 1.27, "relaxation_energy_eV": 0.13, "mean_phonon_energy_meV": 27, "huang_rhys_factor": 5.0, "classical_barrier_to_nonradiative_capture_eV": 2.37, "emission_peak_if_radiative_eV": 1.13, "emission_width_at_300_K_eV": 0.21}}}, "DD-RSH-CAM": {"method": {"name": "DD-RSH-CAM supercell at one k-point, with the atoms relaxed from where r²SCAN left them after a search in PBEsol, and corrected for its size, with r²SCAN's changes of energy in a larger supercell of 96 atoms at four k-points", "program": "Our DFT code, after the semilocal runs in VASP 6.6.1, with our own scripts for the search, the relaxations and the size correction", "known_error": "As it's run here, against 42 measured levels of 3d metals on a site (19 in Si or Ge), this method was 0.23 eV off on average, or 19% of the gap (89% at worst), where guessing mid-gap is 24% off. Any that it didn't find in the gap (7) count as at its edge. That missed our pass mark, since it often mistook the change from one guest to another. It gave no value for 3 more. As it's run here, 27 levels of 3d metals were 0.44 eV from measured ones on average, or 51% of their mean depth. We count that as a miss. Any that it didn't find in the gap (7) count as at its edge. It gave no value for 3 more, which may be the harder ones. The tests of the method as it's run here weren't blind: the calculation, and our rules for which values count, were refined after results on those cases had been seen, though nothing was fitted to them."}, "values": {"host_band_gap_eV": 1.89, "stable_charges": [1, 0, -1], "transition_levels": [{"charges": "+1/0", "above_valence_band_eV": 0.27, "below_conduction_band_eV": 1.62}, {"charges": "0/-1", "above_valence_band_eV": 1.26, "below_conduction_band_eV": 0.63}], "capture_of_a_carrier": {"check_of_the_relaxation_energy": {"method": "r²SCAN in VASP, on its own structures, corrected for each cell's size", "in_the_first_supercell_at_one_k_point_eV": 0.07, "in_96_atoms_with_four_k_points_eV": 0.08}, "charge_before": -1, "captures": "hole", "zero_phonon_line_eV": 1.26, "relaxation_energy_eV": 0.11, "mean_phonon_energy_meV": 27, "huang_rhys_factor": 4.2, "classical_barrier_to_nonradiative_capture_eV": 2.94, "emission_peak_if_radiative_eV": 1.15, "emission_width_at_300_K_eV": 0.19}}}}, "agreement": "The functionals r²SCAN, HSE06 and DD-RSH-CAM agree that this defect can turn positive (a donor level) or negative (an acceptor level), and that it is stable at a charge of +1, 0 and −1. A level counts here however deep it is, and needn't dope the crystal. Of the levels that can be compared, (+1/0) differs most: r²SCAN, HSE06 and DD-RSH-CAM put it 41%, 25% and 14% of the way up their gaps, and differ by 27% of the gap. These results aren't independent: the hybrids start from r²SCAN's structures and spins, or from each other's, and try no other charge, and r²SCAN takes HSE06's band edges.", "formation_energy_from_the_elements_in_mid_gap": {"about": "The guest comes from its element at 0 K, and any atom that it replaces returns to its own, so no compound limits their chemical potentials. The Fermi level is in the middle of HSE06's gap, and each method has its own lowest charge there. The elements have r²SCAN's structures and magnetic orders in each method, but for weak moments and moves worth under 0.05 eV, and any change that r²SCAN found in a larger supercell is added in each. Unless it's noted otherwise, the r²SCAN and rev-vdW-DF2 values are VASP's, shifted by our DFT code's difference from it on single points in r²SCAN. The HSE06 value comes from the same code and supercells as its levels, with no dispersion forces. The rev-vdW-DF2 value comes from single points in VASP on r²SCAN's structures and spins, at each charge within 0.5 eV of the lowest in r²SCAN. HSE06's and rev-vdW-DF2's formation energies haven't been checked against measurements. The charge in mid-gap is 0 in r²SCAN, 0 in HSE06, +1 in rev-vdW-DF2. HSE06's value rests on elemental Ti, and a hybrid is poorly suited to a metal with partly filled d bands.", "r²SCAN": {"program": "VASP, shifted towards our DFT code", "charge": 0, "energy_eV": 0.82}, "HSE06": {"program": "our DFT code", "charge": 0, "energy_eV": 0.65, "by_charge_with_fermi_level_at_valence_band_top_eV": {"+1": 0.24, "0": 0.65, "−1": 1.94}}, "rev-vdW-DF2": {"program": "VASP, shifted towards our DFT code", "charge": 1, "energy_eV": 1.11}, "agreement": {"on_the_sign": "they agree", "spread_eV": 0.46, "spread_as_percent_of_the_mean_size": 53}}, "explaining_quantities": {"about": "These are for the first supercell, and the charges that came out stable, except those whose energy is only an estimate. Each functional relaxes from the last one's structure, and stops once it's predicted to gain under 8 meV more (16 in r²SCAN, after its first step), so distances may be a few hundredths of an Å off its own minimum, or still the last one's. One k-point can split bonds that should be equal, by as much as 6% for a soft centre in a narrow gap, and so a splitting of that size doesn't show a real distortion. A guest's move off its site may be false too. Orbitals are Kohn–Sham ones at the supercell's one k-point, which misses the band edges, and count from that functional's own valence-band top with no correction for the cell's charge, so they aren't transition levels. The nearest atoms needn't all be bonded.", "host_band_edges_on_r²SCAN's_structure_with_the_mean_potentials_aligned": {"r²SCAN": {"valence_band_top_eV": 0.0, "conduction_band_bottom_eV": 1.28}, "HSE06": {"valence_band_top_eV": -0.18, "conduction_band_bottom_eV": 1.49}}, "host_static_permittivity_in_r²SCAN_principal_values": [12.6, 12.6, 12.6], "r²SCAN": {"moments_and_shares": "within VASP's atomic spheres", "nearest_atoms_of_the_replaced_atom_Å": {"As": [2.45, 2.45, 2.45, 2.45]}, "by_charge": {"+1": {"nearest_atoms_Å": {"As": [2.49, 2.48, 2.49, 2.49]}, "guest_off_its_site_Å": 0.01, "largest_move_of_a_host_atom_Å": 0.05, "the_cell's_moment_μB": 0, "highest_filled_orbital": {"eV": -0.71, "percent_on_the_guest": 3}, "lowest_empty_orbital": {"eV": 0.78, "percent_on_the_guest": 80}}, "0": {"nearest_atoms_Å": {"As": [2.52, 2.52, 2.52, 2.52]}, "guest_off_its_site_Å": 0.01, "largest_move_of_a_host_atom_Å": 0.08, "the_cell's_moment_μB": 1, "moment_on_the_guest_μB": 0.86, "highest_filled_orbital": {"eV": 0.47, "percent_on_the_guest": 82}, "lowest_empty_orbital": {"eV": 1.07, "percent_on_the_guest": 82}}, "-1": {"nearest_atoms_Å": {"As": [2.53, 2.53, 2.53, 2.53]}, "guest_off_its_site_Å": 0.0, "largest_move_of_a_host_atom_Å": 0.08, "the_cell's_moment_μB": 2, "moment_on_the_guest_μB": 1.44, "highest_filled_orbital": {"eV": 1.09, "percent_on_the_guest": 82}, "lowest_empty_orbital": {"eV": 1.93, "percent_on_the_guest": 24}}}}, "HSE06": {"moments_and_shares": "Hirshfeld's and Voronoi's, in our DFT code", "nearest_atoms_of_the_replaced_atom_Å": {"As": [2.45, 2.45, 2.45, 2.45]}, "by_charge": {"+1": {"nearest_atoms_Å": {"As": [2.47, 2.47, 2.47, 2.47]}, "guest_off_its_site_Å": 0.02, "largest_move_of_a_host_atom_Å": 0.04, "the_cell's_moment_μB": 0, "highest_filled_orbital": {"eV": -0.76, "percent_on_the_guest": 1}, "lowest_empty_orbital": {"eV": 1.36, "percent_on_the_guest": 62}}, "0": {"no_atom_moved_in_this_functional": true, "nearest_atoms_Å": {"As": [2.52, 2.52, 2.52, 2.52]}, "guest_off_its_site_Å": 0.01, "largest_move_of_a_host_atom_Å": 0.08, "the_cell's_moment_μB": 1, "moment_on_the_guest_μB": 0.92, "highest_filled_orbital": {"eV": -0.3, "percent_on_the_guest": 55}, "lowest_empty_orbital": {"eV": 1.8, "percent_on_the_guest": 61}}, "-1": {"nearest_atoms_Å": {"As": [2.54, 2.54, 2.54, 2.54]}, "guest_off_its_site_Å": 0.01, "largest_move_of_a_host_atom_Å": 0.1, "the_cell's_moment_μB": 2, "moment_on_the_guest_μB": 1.61, "highest_filled_orbital": {"eV": 0.65, "percent_on_the_guest": 71}, "lowest_empty_orbital": {"eV": 2.31, "percent_on_the_guest": 6}}}}, "DD-RSH-CAM": {"moments_and_shares": "Hirshfeld's and Voronoi's, in our DFT code", "nearest_atoms_of_the_replaced_atom_Å": {"As": [2.45, 2.45, 2.45, 2.45]}, "by_charge": {"+1": {"nearest_atoms_Å": {"As": [2.46, 2.46, 2.46, 2.47]}, "guest_off_its_site_Å": 0.02, "largest_move_of_a_host_atom_Å": 0.04, "the_cell's_moment_μB": 0, "highest_filled_orbital": {"eV": -0.75, "percent_on_the_guest": 1}, "lowest_empty_orbital": {"eV": 1.58, "percent_on_the_guest": 56}}, "0": {"nearest_atoms_Å": {"As": [2.52, 2.52, 2.52, 2.53]}, "guest_off_its_site_Å": 0.01, "largest_move_of_a_host_atom_Å": 0.09, "the_cell's_moment_μB": 1, "moment_on_the_guest_μB": 0.95, "highest_filled_orbital": {"eV": -0.62, "percent_on_the_guest": 12}, "lowest_empty_orbital": {"eV": 1.98, "percent_on_the_guest": 51}}, "-1": {"nearest_atoms_Å": {"As": [2.56, 2.56, 2.56, 2.56]}, "guest_off_its_site_Å": 0.01, "largest_move_of_a_host_atom_Å": 0.12, "the_cell's_moment_μB": 2, "moment_on_the_guest_μB": 1.67, "highest_filled_orbital": {"eV": 0.25, "percent_on_the_guest": 69}, "lowest_empty_orbital": {"eV": 2.36, "percent_on_the_guest": 4}}}}}, "structure": {"host": {"relaxed_in": "r²SCAN", "relaxed_by": "our DFT code", "cell": {"a": 5.671}, "sites": [["Ga", "3c", 0, 0.5, 0.5], ["Al", "1a", 0, 0, 0], ["As", "4e", 0.2498, 0.2498, 0.2498]], "starting_structure": "an ordered model of a disordered alloy, made by putting other elements into a structure from the Materials Project or the Crystallography Open Database and relaxing it with the learned potential PET-OMat"}, "defect_in_r²SCAN": {"supercell_vectors_Å": [[-5.671, -5.671, 5.671], [-5.671, 5.671, 5.671], [-5.671, 0.0, -11.342]], "the_16_nearest_atoms_from_the_guest_by_charge_Å": {"+1": [["As", 1.43, -1.45, -1.43], ["As", -1.43, -1.45, 1.43], ["As", 1.44, 1.43, 1.44], ["As", -1.43, 1.43, -1.45], ["Ga", -2.85, 0.01, 2.85], ["Ga", -0.01, 2.85, 2.85], ["Ga", -2.86, 2.84, 0.01], ["Ga", 2.86, 2.84, -0.02], ["Ga", 0.04, -2.87, 2.85], ["Ga", 0.02, 2.85, -2.86], ["Ga", 2.85, 0.01, -2.86], ["Ga", 2.85, -2.86, 0.02], ["Ga", -2.85, -2.87, -0.04], ["Ga", 2.87, -0.03, 2.85], ["Ga", -0.03, -2.86, -2.86], ["Ga", -2.86, -0.04, -2.86]], "0": [["As", 1.45, 1.47, 1.44], ["As", -1.43, -1.49, 1.43], ["As", -1.44, 1.47, -1.45], ["As", 1.43, -1.49, -1.44], ["Ga", -2.83, -0.01, 2.82], ["Ga", 2.84, -0.01, -2.84], ["Ga", 2.85, 0.0, 2.83], ["Ga", -2.84, 0.0, -2.85], ["Ga", 0.01, 2.86, 2.85], ["Ga", -2.85, 2.86, -0.01], ["Ga", 0.0, 2.86, -2.86], ["Ga", 2.86, 2.86, -0.01], ["Ga", 0.01, -2.88, 2.85], ["Ga", -2.85, -2.88, 0.0], ["Ga", 2.86, -2.88, -0.02], ["Ga", 0.0, -2.87, -2.87]], "-1": [["As", 1.46, 1.46, 1.46], ["As", -1.46, 1.46, -1.47], ["As", 1.46, -1.47, -1.46], ["As", -1.46, -1.47, 1.46], ["Ga", -2.85, -0.03, 2.84], ["Ga", 0.03, 2.85, 2.84], ["Ga", 2.85, 0.02, 2.85], ["Ga", -2.84, 0.02, -2.85], ["Ga", -2.85, 2.85, -0.03], ["Ga", -0.02, 2.85, -2.85], ["Ga", 2.85, -0.03, -2.85], ["Ga", 2.85, 2.85, 0.02], ["Ga", 0.03, -2.86, -2.85], ["Ga", -0.03, -2.86, 2.85], ["Ga", -2.85, -2.87, 0.03], ["Ga", 2.85, -2.86, -0.03]]}}}, "notes": {"on all the methods": ["Charges from +1 to −3 were calculated, in a supercell of 48 atoms whose images lie 9.8 Å apart. There, at one mean-value k-point, away from Γ, VASP relaxed 31 defect structures with PBEsol, and then, with r²SCAN, the best at each charge that the defect held. A relaxation stops, often at its first step in the second functional, once it is predicted to gain under 4 meV more in the first or 8 meV in the second (16 after its first step), and that gain is counted. One that runs out of steps may have up to 50 meV left. The size correction (after Kumagai and Oba) uses a static permittivity of 12.6. Of the structures in PBEsol, 12 began from random distortions, at charges of +1, 0 and −1. Where PBEsol left other forms near the best there, the lowest few were relaxed in r²SCAN too. That stage found no clearly lower state that is counted.", "Only the nearest neighbours are listed, so longer bonds may be left out.", "Every value leaves out spin–orbit coupling, which in r²SCAN narrows the host's gap by 0.10 eV (8%).", "The host was relaxed with its symmetry kept. On a coarser k-mesh that both codes took, VASP's gap with the supercell's PAW files differs from our DFT code's in HSE06 by −0.017 eV (−1.0%), and in DD-RSH-CAM by −0.084 eV (−4.5%). The conduction-band bottom is set by our DFT code's gap, so depths below it from VASP's cells would change by as much against VASP's own.", "DD-RSH-CAM's share of exact exchange comes from the electronic permittivity in r²SCAN, and wasn't made self-consistent. Fitted to the screening in the random-phase approximation on r²SCAN's bands, its inverse range is 1.20 Å⁻¹.", "The search can still miss a lower structure. In 91 settled defects of a random sample, twelve further random starting structures at each charge that they held lowered the least energy at some Fermi level by over 0.1 eV in 11, in r²SCAN's first supercell. The median of those falls was 0.4 eV (17% of the gap), and the largest 1.9 eV. Counting unstable charges too, 27 of 424 states fell by over 0.1 eV. This record's values include no such further random structures.", "To scale any error here, 0.1 eV is 6% of this crystal's gap in HSE06. The tests and other runs of ours that the methods' notes cite mostly used earlier builds of the programs."], "on r²SCAN": ["Aligned by the mean electrostatic potential, HSE06's valence-band top lies 0.18 eV below r²SCAN's, and its conduction-band bottom 0.21 eV above r²SCAN's, whose gap is 1.28 eV with the supercell's settings. Unless it is said below, a deep level stays put while those edges move, so its depth changes by that edge's shift.", "With r²SCAN, VASP also relaxed the states that are stable or nearly so in a larger supercell, of 96 atoms whose images lie 13.9 Å apart, and corrected them likewise. That changed their energies by −0.14 eV at +1, −0.09 eV at 0 and −0.09 eV at −1. In that cell they and the perfect crystal were last relaxed with four k-points in place of one, which by itself changed their energies by up to 0.07 eV. The results include those changes, while the structures and the relaxation that follows a capture are the first cell's. Any other charge takes the change of the nearest one that was repeated. Counting from the valence-band top, the first cell alone gave (+1/0) at 0.64 eV; (0/−1) at 1.32 eV.", "At a charge of +1, it has 4 As at 2.49 Å, where Al had 4 As at 2.45 Å. At a charge of 0, with one unpaired electron and 85% of the atoms' spin on one Ti, it has 4 As at 2.52 Å, where Al had 4 As at 2.45 Å. At a charge of −1, with two unpaired electrons and 85% of the atoms' spin on one Ti, it has 4 As at 2.53 Å, where Al had 4 As at 2.45 Å.", "These energies put the crystal 3 meV per atom above its competing phases of other formulas, which is within the functional's error, so it is taken as level with them, which narrows the chemical potentials' range or fixes them.", "At a charge of +1 the defect can capture an electron from the conduction-band bottom, which frees 0.98 eV. The atoms then move, by 1.4 amu^½ Å in mass-weighted distance, and give 0.10 eV to phonons, so the emission peaks at 0.88 eV. Of that relaxation, 0.03 eV is the correction for the cell's size, mostly for the ions' polarisation beyond it. The motion and its forces are only those within the cell. They relax too little within the cell for the phonons' energy to be told from noise, but by a classical estimate the band is 0.17 eV wide at half its height at 300 K. As it came, that energy is 26 meV, for a Huang–Rhys factor of 3.8, which is only for information. The two states' parabolas cross 1.9 eV up, which is the classical barrier to capture without light. Any error in HSE06's gap passes into these energies. This isn't the light of a transition within Ti's own d or f shells, which wasn't calculated. With so little relaxation the barrier can't be told from noise either. In our tests of an earlier version of this method in GaN, emission peaks were 0.15 to 0.9 eV too low, or 4 to 26% of its gap.", "Where Ti has a partly filled d or f shell, its levels are less sure, since r²SCAN misplaces such a shell.", "With the Fermi level at the valence-band top, the formation energy is 8.38 eV at a charge of −3. By these runs that charge is never stable, and in a larger cell the defect may not keep it.", "At a charge of −2, where it isn't stable, the last carriers may be the band's own, which only so small a cell holds near the defect.", "The chemical potentials rest on energies at 0 K in r²SCAN, by our DFT code, of the elements, the host and any competing phases, each relaxed within its symmetry and searched for lower magnetic states in small cells. Those phases were picked from lists of known and predicted crystals by earlier calculations and learned potentials' estimates, so one may have been missed. Unmeasured cells that seem to be only the host with a little of the guest weren't counted.", "The formation energy depends only on the difference between the two chemical potentials, and other pairs may give the same."], "on HSE06": ["Our DFT code then relaxed the perfect cell and five of the defect's structures in HSE06, on the same lattice. The perfect cell's atoms hardly moved. The valence-band top and the gap of 1.67 eV are HSE06's by our DFT code for the crystal's own cell, whose atoms were relaxed likewise, but on a k-mesh and with its symmetry kept. That hardly changed the gap.", "At each structure's end our DFT code searched for a lower electronic state, with the net spin free. The atoms were held in that search, so it can miss a state that is lower only once they have moved. For the states that count it found none more than 0.03 eV lower.", "With r²SCAN, VASP also relaxed the states that are stable or nearly so in a larger supercell, of 96 atoms whose images lie 13.9 Å apart, and corrected them likewise. That changed their energies by −0.14 eV at +1, −0.09 eV at 0 and −0.09 eV at −1. In that cell they and the perfect crystal were last relaxed with four k-points in place of one, which by itself changed their energies by up to 0.07 eV. HSE06 wasn't run in that cell, and its energies at those charges are given the same changes. Any other charge takes the change of the nearest one that was repeated.", "As the Fermi level rises through the gap, the defect's charge goes from +1 to 0, then −1. (+1/0) lies 0.41 eV above the valence-band top and 1.27 eV below the conduction-band bottom. (0/−1) lies 1.29 eV above the valence-band top and 0.38 eV below the conduction-band bottom.", "Counting from the valence-band top, the study from r²SCAN's energies, in the same gap, has (+1/0) at 0.70 eV; (0/−1) at 1.31 eV.", "At a charge of +1, it has 4 As at 2.47 Å, where Al had 4 As at 2.45 Å. At a charge of 0, with one unpaired electron and 91% of the atoms' spin on one Ti, it has 4 As at 2.52 Å, where Al had 4 As at 2.45 Å. At a charge of −1, with two unpaired electrons and 80% of the atoms' spin on one Ti, it has 4 As at 2.54 Å, where Al had 4 As at 2.45 Å.", "In HSE06 some of the charge is in a band at a charge of −3, so that state is left out.", "The defect's own relaxation in HSE06 gained 0.00 eV at +1, 0.00 eV at 0, 0.00 eV at −1 and 0.02 eV at −2.", "At a charge of +1 the defect can capture an electron from the conduction-band bottom, which frees 1.27 eV. The atoms then move, by 1.6 amu^½ Å in mass-weighted distance, and give 0.13 eV to phonons, so the emission peaks at 1.13 eV. Of that relaxation, 0.03 eV is the correction for the cell's size, mostly for the ions' polarisation beyond it. The motion and its forces are only those within the cell. By the forces that set off that motion, the phonons' mean energy is 27 meV, and so the Huang–Rhys factor is 5.0. That makes the band 0.14 eV wide at half its height in the cold, and 0.21 eV at 300 K. The two states' parabolas cross 2.4 eV up, which is the classical barrier to capture without light. Any error in HSE06's gap passes into these energies. Stiff modes rule the phonons' mean energy, so the Huang–Rhys factor is a lower bound. This isn't the light of a transition within Ti's own d or f shells, which wasn't calculated. This hybrid's light, as it's calculated here, wasn't checked against measurement.", "Where Ti has a partly filled d or f shell, its levels are less sure, since its starting structures and spins come from semilocal functionals, and a hybrid too can misplace such a shell."], "on DD-RSH-CAM": ["Our DFT code then relaxed the perfect cell and five of the defect's structures in DD-RSH-CAM, on the same lattice. The perfect cell's atoms moved by up to 0.01 Å, which gained 0.01 eV, and the defect's structures were given the same moves beforehand. The valence-band top and the gap of 1.89 eV are DD-RSH-CAM's by our DFT code for the crystal's own cell, whose atoms were relaxed likewise, but on a k-mesh and with its symmetry kept. That widened the gap by 0.01 eV. DD-RSH-CAM's share of exact exchange falls from 100% at short range to 9% at long range, which is the inverse of the crystal's electronic permittivity, and is half way between at 0.4 Å.", "At each structure's end our DFT code searched for a lower electronic state, with the net spin free. The atoms were held in that search, so it can miss a state that is lower only once they have moved. For the states that count it found none more than 0.03 eV lower.", "With r²SCAN, VASP also relaxed the states that are stable or nearly so in a larger supercell, of 96 atoms whose images lie 13.9 Å apart, and corrected them likewise. That changed their energies by −0.14 eV at +1, −0.09 eV at 0 and −0.09 eV at −1. In that cell they and the perfect crystal were last relaxed with four k-points in place of one, which by itself changed their energies by up to 0.07 eV. DD-RSH-CAM wasn't run in that cell, and its energies at those charges are given the same changes. Any other charge takes the change of the nearest one that was repeated.", "As the Fermi level rises through the gap, the defect's charge goes from +1 to 0, then −1. (+1/0) lies 0.27 eV above the valence-band top and 1.62 eV below the conduction-band bottom. (0/−1) lies 1.26 eV above the valence-band top and 0.63 eV below the conduction-band bottom.", "Counting from the valence-band top, the study from r²SCAN's energies, in HSE06's gap of 1.7 eV, has (+1/0) at 0.70 eV; (0/−1) at 1.31 eV. That puts (+1/0) 0.98 eV and (0/−1) 0.36 eV below HSE06's conduction-band bottom.", "At a charge of +1, it has 4 As at 2.46 Å, where Al had 4 As at 2.45 Å. At a charge of 0, with one unpaired electron and 93% of the atoms' spin on one Ti, it has 4 As at 2.52 Å, where Al had 4 As at 2.45 Å. At a charge of −1, with two unpaired electrons and 84% of the atoms' spin on one Ti, it has 4 As at 2.56 Å, where Al had 4 As at 2.45 Å.", "In DD-RSH-CAM some of the charge is in a band at a charge of −2 and −3, so those are left out.", "The defect's own relaxation in DD-RSH-CAM gained 0.00 eV at +1, 0.00 eV at 0 and 0.02 eV at −1.", "At a charge of −1 the defect can capture a hole from the valence-band top, which frees 1.26 eV. The atoms then move, by 1.4 amu^½ Å in mass-weighted distance, and give 0.11 eV to phonons, so the emission peaks at 1.15 eV. Of that relaxation, 0.03 eV is the correction for the cell's size, mostly for the ions' polarisation beyond it. The motion and its forces are only those within the cell. By the forces that set off that motion, the phonons' mean energy is 27 meV, and so the Huang–Rhys factor is 4.2. That makes the band 0.13 eV wide at half its height in the cold, and 0.19 eV at 300 K. The two states' parabolas cross 2.9 eV up, which is the classical barrier to capture without light. Any error in DD-RSH-CAM's gap passes into these energies. Stiff modes rule the phonons' mean energy, so the Huang–Rhys factor is a lower bound. This isn't the light of a transition within Ti's own d or f shells, which wasn't calculated. This hybrid's light, as it's calculated here, wasn't checked against measurement.", "Where Ti has a partly filled d or f shell, its levels are less sure, since its starting structures and spins come from semilocal functionals, and a hybrid too can misplace such a shell."]}, "run_times": ["HSE06 single point, with a search for lower states, in our DFT code, 2 runs (48 atoms): 146 to 347 s each on 8 vCPUs (AMD EPYC).", "HSE06 relaxation, with a search for lower states, in our DFT code, 6 runs (48 atoms): 74 to 485 s each on 8 vCPUs (AMD EPYC, Intel Xeon).", "HSE06 band edges of the host in our DFT code, 2 runs (8 atoms): 8 to 12 s each on 16 vCPUs (AMD EPYC).", "HSE06 relaxation of the host's own cell in our DFT code (8 atoms): 14 s on 8 vCPUs (AMD EPYC).", "DD-RSH-CAM single point, with a search for lower states, in our DFT code, 2 runs (48 atoms): 524 to 1,263 s each on 8 vCPUs (Intel Xeon).", "DD-RSH-CAM relaxation, with a search for lower states, in our DFT code, 6 runs (48 atoms): 177 to 867 s each on 8 vCPUs (AMD EPYC, Intel Xeon).", "DD-RSH-CAM band edges of the host in our DFT code, 2 runs (8 atoms): 10 to 13 s each on 16 vCPUs (AMD EPYC).", "DD-RSH-CAM relaxation of the host's own cell in our DFT code (8 atoms): 29 s on 8 vCPUs (Intel Xeon).", "HSE06 single point of a reference in our DFT code, 2 runs (1 to 2 atoms): 9 to 21 s each on 8 vCPUs (AMD EPYC).", "r²SCAN single point, with a search for lower states, in our DFT code, 4 runs (48 atoms): 27 to 72 s each on 8 vCPUs (AMD EPYC, Intel Xeon).", "r²SCAN single point of a reference in our DFT code, 2 runs (1 to 2 atoms): 2 to 8 s each on 8 vCPUs (AMD EPYC).", "G₀W₀ of the host in our DFT code (8 atoms): 9 s on 16 vCPUs (AMD EPYC).", "G₀W₀ of a doped supercell in our DFT code (48 atoms): 38 s on 16 vCPUs (AMD EPYC)."]}